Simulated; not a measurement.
{"formula": "SrCaGa", "space_group": "Pnma", "property": "Bader charges", "method": {"name": "r²SCAN, with Bader's analysis of the density", "program": "our DFT code", "known_error": "In our tests on over 100 crystals, our DFT code's and VASP's mean charges of an element differed by 0.01 e in the median, and by about 0.3 e at most, in perchlorates, where our DFT code's match a calculation with all the electrons."}, "notes": ["A Bader charge is not an oxidation state: in a salt it's usually smaller, and in an alloy it also counts how the atoms share the space.", "Our own script averages the atoms' charges, and gives any maximum of the density on a bond between two like atoms of a non-metal or metalloid to those atoms.", "Electrons between the atoms, as in an electride, count as an atom's unless the density has a maximum there."], "caution": "The crystal's structure or ground state is in some doubt; see the notes after the results.", "structure": {"cell": {"a": 8.285, "b": 5.012, "c": 9.58}, "sites": [["Sr", "4c", 0.0258, 0.25, 0.1755], ["Ca", "4c", 0.1449, 0.25, 0.5701], ["Ga", "4c", 0.2655, 0.25, 0.8844]], "relaxed_in": "r²SCAN", "starting_structure": "a calculated one from the Alexandria database"}, "values": {"mean_charges_e": {"Sr": 1.24, "Ca": 1.22, "Ga": -2.46}, "mean_basin_volumes_Å3": {"Sr": 24.6, "Ca": 18.2, "Ga": 56.6}}, "ground_state": {"method": "r²SCAN", "program": "our DFT code", "energy_above_hull_meV_per_atom": 22, "magnetic_order": "ferromagnetic"}, "notes_on_the_results": {"notes": ["The remaining notes are on the crystal's structure and ground state.", "DFT often gives a metal weak moments that the real one lacks, so this one's may not be real."]}, "run_times": {"this_property": ["Our DFT code, r²SCAN single point with Bader charges (12 atoms, 224 k-points, spin-polarised): 55 s on 16 vCPUs (AMD EPYC)."]}}